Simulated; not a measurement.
{"property": "the formation energy and dipole of a step, from a vicinal face", "crystal": "bcc Mo", "terrace": "(100)", "step": "the step along [010]", "vicinal_face": "(901)", "PBEsol_sizes_ang": {"terraces' width": 14.08, "step's period": 3.13, "step's height": 1.56}, "series": ["The step along [010] on Mo(100), by the terraces' width", "The step along [010] between (100) terraces, on the (901) faces of bcc crystals, by the crystal"], "method": "Plane-wave PAW DFT in VASP 6.6.1, in r²SCAN+rVV10, PBEsol, RPBE and LDA, with the dataset Mo_pv (made for PBE), a cutoff of 400 eV and 0.3 eV of first-order Methfessel–Paxton smearing, from which the energies are extrapolated to none. In rVV10, b is 11.95. PBEsol relaxed the atoms, keeping their symmetry, until no force passed 0.006 eV/Å, with rough real-space projectors and 18 k-points in the whole zone. Each method's energy is a single point on that structure, stretched to the method's own bulk lattice, on 88 k-points in PBEsol and as dense a mesh in the others. Each slab's energy includes a small correction for the truncation of its Ewald sum. The runs have no spin. There is no spin–orbit, zero-point or thermal term. No reconstruction was tried, though some real faces and edges have one.", "definitions": "A vicinal face is a regular staircase of terraces and steps, each one layer high. The step's energy is the face's energy less that of its terraces, for each period or length of step, so it includes the steps' interaction at this spacing. The terraces' part is read from a straight line through the energies of relaxed flat slabs of 5 to 17 layers, whose single points have 1250 k-points, at as many Mo atoms for the area projected on the terrace. That fit, and the mean that gives the terrace's work function, weight the thicker slabs more. The dipole is the fall in the work function from the flat terrace's, times the face's area for each period of step and the vacuum's permittivity, and is positive with its positive end outward. Each slab was cut from the bulk crystal with a centre of inversion, so that its two faces are alike, and no atom is held. Lengths are in Å, and atoms are listed from the outermost in. Neighbours are those within 3.25 Å as cut. An atom's move and the mean change in its distances to them are from the slab as cut. Its d centre is the mean energy of its filled d states, relative to the Fermi level.", "known_errors": "This method missed our check against 13 measured step energies, some of which are free energies at high temperature. r²SCAN+rVV10's median error was 17% (PBEsol 11%, LDA 14%, RPBE 41%), within our mark of 20%, but only 61% of clearly different pairs came in the right order, where we asked for 80%. Its eight values on Cu, Ag, Pt and Pb were all within 20%, and two on TiN(100) within 31%. On Nb(110) it was five times the measured value, whose surface probably held oxygen. Its dipoles were 28% under the measured one on Cu(111), and 76% under on Pt(111). In PBEsol tests, steps' energies on Cu(111), Cu(100), Ru(0001), Mo(110) and Ir(111) stayed within ±1.5% in slabs 16 to 24 Å thick. Al's were up to 17% higher at 18 Å than at 24 Å with a denser k-mesh and wider smearing, and their dipoles were up to 3.5 times as large, or of the other sign. From 24 to 36 Å, four of Al's then stayed within ±3%, though their dipoles still moved by 10 to 28%. One on Ir(110) varied by ±9% from 18 to 30 Å, one on Pb(100) by ±10% from 18 to 24 Å, and one on Pb(111) by ±13% from 18 to 36 Å. On wide terraces of Cu and Ag, a k-mesh 1.7 times as dense each way moved them by 1 to 3%. Relaxing in each method moved those on Cu, Ru, Mo and TiN(100) by at most 0.5%. None of 13 steps found a lower structure when shaken in a cell twice as long.", "step_energy_meV_per_period": {"r²SCAN+rVV10": -6, "PBEsol": 22, "RPBE": -6, "LDA": 29}, "step_energy_meV_per_ang": {"r²SCAN+rVV10": -1.8, "PBEsol": 7.2, "RPBE": -1.9, "LDA": 9.3}, "agreement": "Its sign is too close to tell in at least one method, which is within 10 meV of zero.", "changes_in_PBEsol's_energy_per_period_in_numerical_checks": {"a slab about 13 Å thick in place of 18": "-39 meV (174%)", "a k-mesh about 1.25 times as coarse each way": "-1 meV (4%)", "the two flat slabs of the nearest thicknesses in place of the line through all": "+11 meV (50%)"}, "trial_with_spin": "In r²SCAN+rVV10, on the relaxation's k-mesh and begun with 1 μB on each transition-metal atom, the thinner slab kept no moment over 0.05 μB.", "vicinal_face's_surface_energy_J_per_m2": {"r²SCAN+rVV10": 3.827, "PBEsol": 3.578, "RPBE": 3.02, "LDA": 3.687}, "vicinal_face's_work_function_eV": {"r²SCAN+rVV10": 3.92, "PBEsol": 3.95, "RPBE": 3.67, "LDA": 4.19}, "step_dipole_debye_per_period": {"r²SCAN+rVV10": 0.002, "PBEsol": 0.02, "RPBE": 0.0, "LDA": 0.027}, "change_in_PBEsol's_dipole_on_the_thinner_slab": "+0.017 debye (82%)", "in_PBEsol": {"missing_neighbours_per_period_beyond_the_terraces'": 1.0, "estimate_from_the_terrace's_energy_and_square_roots_of_neighbour_counts_meV_per_period": 394, "fall_in_the_step's_energy_by_relaxation_meV_per_period": 117, "slab": {"face": "(901)", "atoms": {"Mo": 52}, "thickness_in_the_terrace's_layers": 11.6, "cell_ang": [[3.128, 0.0, 0.0], [1.564, 14.163, 0.0], [0.0, 0.0, 29.6]], "upper_face's_atoms_that_lack_neighbours": ["Mo at 1.56 8.52 23.40; 8 neighbours; moved by +0.00 +0.06 -0.21; bonds -3.3%; d centre -2.08 eV", "Mo at 1.56 5.38 23.09; 9 neighbours; moved by +0.00 +0.02 -0.18; bonds -2.4%; d centre -1.93 eV", "Mo at 1.56 2.29 22.76; 9 neighbours; moved by +0.00 +0.04 -0.16; bonds -2.2%; d centre -1.89 eV", "Mo at 3.13 13.28 22.41; 9 neighbours; moved by +0.00 -0.02 -0.16; bonds -2.2%; d centre -1.96 eV", "Mo at 3.13 10.13 22.25; 11 neighbours; moved by +0.00 -0.06 +0.02; bonds -1.1%; d centre -2.46 eV", "Mo at 3.13 7.06 21.91; 13 neighbours; moved by +0.00 -0.02 +0.02; bonds -0.9%; d centre -2.87 eV", "Mo at 3.13 3.97 21.56; 13 neighbours; moved by +0.00 -0.01 +0.03; bonds -0.9%; d centre -2.81 eV", "Mo at 3.13 0.86 21.25; 13 neighbours; moved by +0.00 +0.00 +0.05; bonds -0.6%; d centre -2.76 eV", "Mo at 1.56 11.92 20.89; 13 neighbours; moved by +0.00 +0.01 +0.05; bonds -0.4%; d centre -2.80 eV"]}}, "terrace's_surface_energy_J_per_m2": {"r²SCAN+rVV10": 3.852, "PBEsol": 3.592, "RPBE": 3.04, "LDA": 3.699}, "terrace's_work_function_eV": {"r²SCAN+rVV10": 3.92, "PBEsol": 3.97, "RPBE": 3.67, "LDA": 4.21}, "bulk_lattices_ang": {"r²SCAN+rVV10": {"a": 3.149}, "PBEsol": {"a": 3.128}, "RPBE": {"a": 3.174}, "LDA": {"a": 3.113}}, "doubts": ["Some of these results are doubtful; see the notes after them."], "notes_on_the_results": {"doubts": ["A numerical check moves PBEsol's 22 meV by 39 meV, so the values may be off by about as much.", "The thinner slab moves PBEsol's dipole of 0.020 debye by 0.017, so the dipoles are only rough."]}, "run_times": ["r²SCAN+rVV10 fit of a bulk lattice, in VASP (1 atoms): 108 s on 16 vCPUs (AMD EPYC).", "PBEsol fit of a bulk lattice, in VASP (1 atoms): 34 s on 16 vCPUs (AMD EPYC).", "RPBE fit of a bulk lattice, in VASP (1 atoms): 27 s on 16 vCPUs (Intel Xeon).", "LDA fit of a bulk lattice, in VASP (1 atoms): 26 s on 16 vCPUs (Intel Xeon).", "PBEsol relaxation of a slab, in VASP, 2 runs (37 to 52 atoms): 667 to 1,034 s each on 32 vCPUs (AMD EPYC).", "r²SCAN+rVV10 single point of a slab, in VASP, 2 runs (37 to 52 atoms): 505 to 4,801 s each on 32 vCPUs (AMD EPYC).", "PBEsol relaxation of a slab, in VASP, 13 runs (5 to 17 atoms): 96 to 1,713 s each on 16 vCPUs (AMD EPYC).", "r²SCAN+rVV10 single point of a slab, in VASP, 14 runs (5 to 17 atoms): 284 to 2,930 s each on 16 vCPUs (AMD EPYC, Intel Xeon).", "PBEsol single point of a slab, in VASP, 3 runs (37 to 52 atoms): 1,122 to 2,633 s each on 32 vCPUs (AMD EPYC).", "PBEsol single point of a slab, in VASP, 16 runs (5 to 17 atoms): 77 to 1,753 s each on 16 vCPUs (AMD EPYC, Intel Xeon).", "RPBE single point of a slab, in VASP (52 atoms): 3,033 s on 32 vCPUs (AMD EPYC).", "RPBE single point of a slab, in VASP, 17 runs (5 to 17 atoms): 126 to 2,100 s each on 16 vCPUs (AMD EPYC, Intel Xeon).", "LDA single point of a slab, in VASP (52 atoms): 2,671 s on 32 vCPUs (AMD EPYC).", "LDA single point of a slab, in VASP, 17 runs (5 to 17 atoms): 86 to 1,624 s each on 16 vCPUs (AMD EPYC, Intel Xeon)."]}